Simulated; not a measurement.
{"property": "capture of carriers at a defect's level", "host": "α-Al₂O₃", "formula": "Al2O3", "space_group": "R-3c", "defect": "Zr on a site of Al next to an interstitial H", "symbol": "Zr_Al–H_i", "level": "(+1/0)", "series": ["Capture at the levels of Zr_Al–H_i in α-Al₂O₃", "Capture at the (+1/0) level of Zr_Al in α-Al₂O₃, alone and with a neighbouring defect", "Capture at the (+1/0) level of H_i in α-Al₂O₃, alone and with a neighbouring defect"], "method": "Every value is calculated by DFT, and not measured, in our plane-wave PAW DFT code. Each is under its method's name: the screened hybrid HSE06; DD-r²SCAN, which is r²SCAN with a share of 1/ε∞ = 0.322 of unscreened exact exchange; the middle-range hybrid HISS; or plain r²SCAN, whose gap is too narrow. The cell has 190 sites, on r²SCAN's lattice, with one mean-value k-point and smooth cutoffs centred on 510 eV (HSE06 and HISS) and 540 eV (DD-r²SCAN and r²SCAN). Each charge's start came from a search of many sites, shapes and spins in r²SCAN and HSE06, on an earlier build. HSE06 relaxed those starts. To find two states that a downhill path joins, one charge's structure is then given the other charge and relaxed. Each method relaxed both states at those spins, and followed each along the line through the minima, with closed shells kept unpolarised. Lower electronic states were searched for at both minima's structures, and not at the other points. The points take a looser SCF tolerance than the default, which moved a test's energy by under 0.2 meV. Where the carrier leaves its orbital on the defect, the difference of the two curves is extended as a straight line. Levels have Kumagai and Oba's correction (Phys. Rev. B 89, 195205), and count from that method's own band edges. The ions beyond the cell are added, as a second vibration that a point charge displaces, to the relaxation energies, Huang–Rhys factors, light, barriers and cross-sections. Cross-sections follow Alkauskas, Yan and Van de Walle (Phys. Rev. B 90, 075202), on each method's anharmonic curves. All take HSE06's electron–phonon coupling with the bands within 26 meV of the edge, uncorrected for the cell's charge, and a point charge's Sommerfeld factor at HSE06's harmonic mean mass. That analysis is by our own code. There is no spin–orbit coupling, dispersion term, vibrational entropy or narrowing of the gap by vibrations.", "lab_check": {"result": "This kind missed most of the marks that were set before it was compared with measurements. Only its levels passed. The figures are HSE06's, mostly for Si, Ge and GaN, and no gate oxide or silicon nitride was checked.", "levels": "Passed in HSE06 and DD-r²SCAN, and missed in the other two. 55 of 57 were found, and missed by 0.13 eV on average (10% of the gap), and by up to 0.67. DD-r²SCAN's missed by 0.13, HISS's by 0.18 and r²SCAN's by 0.28. Differences within a host missed by 0.14 eV, which is 90% of their mean size, though those over 0.2 eV had the right sign in 93% of pairs. The only three in oxides (Ga₂O₃ and ZnO) were all about 0.4 eV too shallow (34 to 71% of their depth). HSE06's gaps of GaN and AlN are 8% too narrow, and the other hybrids' 5 to 16% too wide. Oxides' gaps may be further off.", "relaxation_energies": "Missed. 20 were too large by 0.17 eV on average (53% of the measured mean), as an offset and not a factor, and the other hybrids' were larger still. In GaN about 0.07 eV of that comes from how the measured ones are defined. Changes within a host were good to 28%, and those over 0.1 eV had the right sign in 96% of pairs. Ten phonon energies were 37% too low, largely as they leave out the ions beyond the cell.", "light": "Missed. All 16 energies were too low, by 0.45 eV on average (17%; DD-r²SCAN's missed by 12% and HISS's by 11%) and by up to 1.3 in ZnO, though changes over 0.2 eV within a host all had the right sign. Ten widths in GaN were within 11% on average, but their order was unreliable.", "cross_sections": "Missed badly. 30 of 44 got a value. The 16 that release under three times their relaxation energy were off by a median factor of 10, and by up to 10⁵. The other 14 were off by a median factor of about 6,000, and by up to 10¹⁰ or more, nearly all too low, as were all 7 at attractive centres.", "barriers": "Missed. The cross-sections' own had a value for only 11, which missed by 0.02 eV on average, or as much as their size. Of the 16 classical barriers on the curves, 8 were under 0.1 eV, and the rest were 0.12 to 2.3 eV. So a high barrier or a small cross-section here doesn't show that the real capture is slow."}, "known_error": "A random sample, of 69 levels of 25 defects, was repeated in HSE06 in a cell about twice as large, at one k-point. In gaps over 2 eV the levels moved by 0.3% of the gap on average, the relaxation energies by 1.5% of their mean and the barriers by 5% of theirs. In narrower gaps those were 1.3%, 7% and 27%, the last mostly in a few cases. Cross-sections typically moved under twofold, but at worst by over 10⁵ (in Ge). By the later, fuller set of those repeats, about one in nine distances between the minima, and one in seven Huang–Rhys factors, moved by 10% or more. Searching 26 crossings in all coordinates changed their barriers by about 20% of their mean, and lowered 5 by over 0.1 eV. In a small cell, VASP's HSE06 repeated 172 sums of the two relaxation energies to 0.3% of their mean in the wider gaps, and to 0.5% in the narrower. In one more it ended in another electronic state, and was 55% higher. A barrier that rests on an extended curve is rough. Searching 61 defects again, with three times the random moves, found a lower state at 7 of their 183 stable charges (4%).", "definitions": "Q is the mass-weighted distance along the straight line from the higher charge's minimum (x = 0) to the lower's (x = 1). A charge's relaxation energy is its energy at the other's structure above its own minimum. Its phonon energy is from the cell's curvature along Q about that minimum, and its Huang–Rhys factor counts the phonons in its relaxation. A barrier on the curves is the least classical energy at which the two states meet, with the carrier at its band's edge. Tunnelling or a crossing off the line can make a real activation energy far lower, and a repulsive centre's field adds to it. Marcus's is (released − λ)²/4λ, for the mean relaxation energy λ, where the two are within twofold. A capture is inverted if it releases more than the final charge's relaxation energy. Light's energies are vertical ones, between the level and that band's edge. They're given where they lie in the gap and both charges keep the carrier on the defect, and don't show that it glows. A width is at half height, for a Gaussian. It takes one vibration along the line for all those in the cell, and so is narrower than they would give wherever soft and stiff ones both take part. A cross-section is for direct capture by many phonons alone, into one final structure, and is the coefficient over √(3kT/m), with the density-of-states mass. It leaves out capture through excited or hydrogen-like states, other vibrations, Auger capture and light, so a real one can be far larger. The carrier is taken to be in its band, though many oxides trap holes by themselves. A host's atom between the sites, with an empty site beside it, has sometimes just swung aside by about 1 Å, with its bonds whole. A small v is a vacancy.", "notes_with_values_in_HSE06_unless_they_name_another_method": ["Some of these results are doubtful; see the notes after them."], "band_gap_eV": {"HSE06": 8.11, "DD-r²SCAN": 10.15, "HISS": 9.45, "r²SCAN": 7.15}, "level_above_valence_band_eV": {"HSE06": 3.11, "DD-r²SCAN": 4.17, "HISS": 3.69, "r²SCAN": 2.37}, "distance_between_the_minima_u½Å": {"HSE06": 1.74, "DD-r²SCAN": 1.77, "HISS": 1.79, "r²SCAN": 1.72}, "longest_move_of_an_atom_Å": {"HSE06": 0.42, "DD-r²SCAN": 0.42, "HISS": 0.38, "r²SCAN": 0.4}, "part_of_each_relaxation_energy_from_ions_beyond_the_cell_eV": 0.39, "states": [{"charge": 1, "net_spin_μB": 1, "structure_in_HSE06": "One H lies between the sites, with 1 O at 1.58 Å. One Zr lies on a 6-fold site of Al, with 1 H at 1.93 Å and 6 O at 1.99 to 2.14 Å. Those two atoms are 1.93 Å apart.", "relaxation_energy_eV": {"HSE06": 1.64, "DD-r²SCAN": 1.79, "HISS": 1.78, "r²SCAN": 1.54}, "phonon_energy_meV": {"HSE06": 61, "DD-r²SCAN": 64, "HISS": 62, "r²SCAN": 60}, "Huang_Rhys_factor": {"HSE06": 24.0, "DD-r²SCAN": 25.0, "HISS": 26.0, "r²SCAN": 23.0}}, {"charge": 0, "net_spin_μB": 0, "structure_in_HSE06": "One H lies between the sites, with 1 Zr at 1.73 Å, 1 Al at 1.80 Å and 3 O at 2.09 Å. One Zr lies on a 6-fold site of Al, with 1 H at 1.73 Å and 6 O at 2.02 to 2.18 Å. Those two atoms are 1.73 Å apart.", "relaxation_energy_eV": {"HSE06": 2.14, "DD-r²SCAN": 2.29, "HISS": 2.18, "r²SCAN": 2.05}, "phonon_energy_meV": {"HSE06": 68, "DD-r²SCAN": 70, "HISS": 67, "r²SCAN": 67}, "Huang_Rhys_factor": {"HSE06": 29.0, "DD-r²SCAN": 31.0, "HISS": 30.0, "r²SCAN": 28.0}}], "electron_capture": {"reaction": "Zr_Al–H_i(+1) + e⁻ → Zr_Al–H_i(0)", "centre": "attractive", "energy_released_eV": {"HSE06": 5.0, "DD-r²SCAN": 5.98, "HISS": 5.75, "r²SCAN": 4.79}, "barrier_rests_on_an_extended_curve_in": "HSE06 and r²SCAN", "Marcus's_barrier_eV": {"HSE06": 1.28, "DD-r²SCAN": 1.91, "HISS": 1.79, "r²SCAN": 1.25}, "emitted_light_eV": {"HSE06": 2.86, "DD-r²SCAN": 3.69, "HISS": 3.57, "r²SCAN": 2.74}, "its_width_at_0_K_eV": {"HSE06": 1.0, "DD-r²SCAN": 1.03, "HISS": 0.99, "r²SCAN": 0.97}, "absorbed_light_that_frees_the_carrier_eV": {"HSE06": 6.64, "DD-r²SCAN": 7.76, "HISS": 7.54, "r²SCAN": 6.33}, "doubts_on_the_cross_section": "An attractive centre often captures much faster through its hydrogen-like states.", "direct_multiphonon_cross_section_at_300_K_cm²": {"HSE06": 1.4e-21, "DD-r²SCAN": "under 1e-24", "HISS": "under 1e-24", "r²SCAN": 2.1e-21}, "in_HSE06": {"coupling_eV_per_u½Å": 0.013, "coupling_taken_at": "Zr_Al–H_i(0)", "Sommerfeld_factor_at_300_K": 10.0, "coefficient_at_300_K_cm³_per_s": 2.6e-14, "cross_section_cm²": {"150 K": 6.4e-22, "450 K": 7.6e-21}, "its_activation_energy_near_300_K_eV": 0.08}}, "hole_capture": {"reaction": "Zr_Al–H_i(0) + h⁺ → Zr_Al–H_i(+1)", "centre": "neutral", "energy_released_eV": {"HSE06": 3.11, "DD-r²SCAN": 4.17, "HISS": 3.69, "r²SCAN": 2.37}, "Marcus's_barrier_eV": {"HSE06": 0.2, "DD-r²SCAN": 0.56, "HISS": 0.37, "r²SCAN": 0.05}, "emitted_light_eV": {"HSE06": 1.47, "DD-r²SCAN": 2.38, "HISS": 1.91, "r²SCAN": 0.82}, "its_width_at_0_K_eV": {"HSE06": 0.73, "DD-r²SCAN": 0.77, "HISS": 0.78}, "absorbed_light_that_frees_the_carrier_eV": {"HSE06": 5.25, "DD-r²SCAN": 6.46, "HISS": 5.88, "r²SCAN": 4.41}, "direct_multiphonon_cross_section_at_300_K_cm²": {"HSE06": 4.7e-18, "DD-r²SCAN": 1.8e-22, "HISS": 1.2e-19, "r²SCAN": 8.5e-16}, "its_range_among_the_hybrids_in_decades": 4.4, "in_HSE06": {"coupling_eV_per_u½Å": 0.046, "coupling_taken_at": "Zr_Al–H_i(+1)", "Sommerfeld_factor_at_300_K": 1.0, "coefficient_at_300_K_cm³_per_s": 3.8e-11, "cross_section_cm²": {"150 K": 4.5e-18, "450 K": 7.9e-18}, "its_activation_energy_near_300_K_eV": 0.02}}, "agreement_between_methods": {"the_level_lies": {"in the gap's lower half": "HSE06, DD-r²SCAN, HISS and r²SCAN"}, "the_lower_barrier_on_the_curves_is": {"the hole's": "HSE06, HISS and r²SCAN", "the electron's": "DD-r²SCAN"}, "the_electron's_capture_is": {"inverted": "HSE06, DD-r²SCAN, HISS and r²SCAN"}, "the_hole's_capture_is": {"inverted": "HSE06, DD-r²SCAN, HISS and r²SCAN"}, "range_of_λ_among_the_hybrids_as_percent_of_its_mean": 7}, "atoms_in_HSE06": {"orbital_that_takes_the_carrier": "By Löwdin's projections at x = 0.5 and one k-point, which can make like atoms differ, it has 38% on H1 (mostly s), 24% on Zr1 (mostly d) and 11% on O1 (mostly p), and 0% on the half of the atoms that is furthest from the defect.", "bonds_and_near_distances_that_change_most_Å_from_+1_to_0": ["O1–H1 1.580 → 2.093", "H1–Zr1 1.933 → 1.726", "Al1–H1 1.950 → 1.797", "Al1–O11 1.909 → 2.048", "Al1–O10 1.934 → 2.049", "O1–Al2 2.038 → 1.924"], "columns": "atom | place at x = 0, in Å from the defect's middle | move to x = 1, in Å | moments at x = 0 and 1, in μB | Bader charges likewise", "nearest_atoms": ["H1 | 0.20 -0.02 -0.94 | -0.41 0.04 0.10 | 0.29 0.00 | -0.01 -0.54", "Zr1 | -0.20 0.02 0.94 | 0.00 0.00 -0.07 | 0.22 0.00 | 2.60 2.53", "O1 | 1.45 -0.06 -1.92 | 0.11 -0.03 -0.06 | 0.17 0.00 | -1.61 -1.72", "Al1 | -0.24 0.03 -2.84 | 0.04 -0.01 0.20 | 0.03 0.00 | 2.59 2.58", "O2 | -2.05 0.13 0.20 | -0.07 0.00 0.03 | 0.01 0.00 | -1.60 -1.61", "O3 | 0.65 -1.66 0.23 | 0.01 -0.03 0.00 | 0.04 0.00 | -1.59 -1.61", "O4 | 0.82 1.60 0.24 | 0.03 0.02 0.00 | 0.04 0.00 | -1.59 -1.61", "O5 | -1.12 -1.37 -1.93 | -0.05 -0.08 -0.04 | 0.04 0.00 | -1.71 -1.72", "O6 | -0.92 -1.31 2.45 | -0.01 0.00 -0.01 | 0.01 0.00 | -1.64 -1.65", "O7 | 1.31 0.07 2.46 | 0.01 0.00 -0.01 | 0.00 0.00 | -1.64 -1.66", "O8 | -1.00 1.31 2.45 | 0.00 0.01 -0.01 | 0.01 0.00 | -1.64 -1.65", "O9 | -0.95 1.52 -1.93 | -0.04 0.08 -0.04 | 0.04 0.00 | -1.71 -1.72", "Al2 | 2.18 -1.38 -3.29 | 0.00 0.03 0.00 | 0.01 0.00 | 2.59 2.59", "O10 | 0.52 1.28 -4.11 | 0.01 0.00 0.02 | 0.00 0.00 | -1.73 -1.72", "O11 | -1.67 0.02 -4.11 | 0.01 0.01 0.03 | 0.00 0.00 | -1.73 -1.72"]}, "curves_in_HSE06": {"columns": "x | Q in u½Å | the cell's energy in eV above its own minimum, of Zr_Al–H_i(+1) | of Zr_Al–H_i(0). Brackets mark a point that the curve leaves out, as one charge's electrons are changing their state there or before it, and a dash one that wasn't obtained.", "points": ["-1.08 | -1.88 | 1.374 | (6.524)", "-0.67 | -1.17 | 0.574 | 4.628", "-0.32 | -0.56 | 0.141 | 3.019", "0.00 | 0.00 | 0.000 | 1.745", "0.25 | 0.43 | 0.085 | 0.980", "0.50 | 0.87 | 0.332 | 0.432", "0.75 | 1.30 | 0.726 | 0.107", "1.00 | 1.74 | 1.246 | 0.000", "1.29 | 2.23 | 1.973 | 0.134", "1.61 | 2.79 | 2.930 | 0.591", "1.94 | 3.38 | 4.069 | 1.389", "2.31 | 4.01 | (5.465) | 2.589"]}, "host_crystal": {"primitive_cell_Å": ["-4.7596 0.0000 0.0000", "2.3798 -4.1219 0.0000", "-2.3798 1.3740 4.3321"], "supercell_matrix": [[-2, -3, -1], [0, 2, -1], [3, 0, -1]], "nearest_image_Å": 12.7, "means_over_directions_in_r²SCAN": {"optical_permittivity": 3.1, "static_permittivity": 10.1, "mean_longitudinal_optical_phonon_meV": 108}, "masses_of_one_band_and_valley_in_HSE06": {"electron": {"density_of_states": 0.38, "harmonic_mean": 0.38}, "hole": {"density_of_states": 2.1, "harmonic_mean": 0.9}}}, "notes_on_the_results": {"notes_with_values_in_HSE06_unless_they_name_another_method": ["Zr_Al–H_i(+1) is never the lowest charge (a negative U), by at least 1.15 eV: +2 and 0 are equal at 4.27 eV from the valence band's edge."]}, "run_times": ["HSE06 relaxation and search for lower electronic states in our DFT code, 3 runs (191 atoms): 17 to 35 s each on one H100.", "HSE06 in our DFT code: both charges' relaxations, the points of both curves, and the searches for lower electronic states (191 atoms): 178 s on one H100.", "HSE06 relaxation of the perfect supercell, and band edges in the primitive cell, in our DFT code (190 atoms): 22 s on one H200.", "HSE06 electron–phonon couplings with the band edges in our DFT code (191 atoms): 114 s on one H100.", "DD-r²SCAN in our DFT code: both charges' relaxations, the points of both curves, and the searches for lower electronic states (191 atoms): 174 s on one H100.", "DD-r²SCAN relaxation of the perfect supercell, and band edges in the primitive cell, in our DFT code (190 atoms): 14 s on one H200.", "HISS in our DFT code: both charges' relaxations, the points of both curves, and the searches for lower electronic states (191 atoms): 210 s on one H100.", "HISS relaxation of the perfect supercell, and band edges in the primitive cell, in our DFT code (190 atoms): 28 s on one H200.", "r²SCAN in our DFT code: both charges' relaxations, the points of both curves, and the searches for lower electronic states (191 atoms): 674 s on 32 vCPUs (AMD EPYC 9755).", "r²SCAN relaxation of the perfect supercell, and band edges in the primitive cell, in our DFT code (190 atoms): 12 s on 32 vCPUs (AMD EPYC)."]}